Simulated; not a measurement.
{"material": "amorphous B₀.₆Sm₀.₄O₁.₅ on monolayer WSe₂", "family": "amorphous insulators on monolayer channels", "design": {"channel": "WSe2", "host": "B", "guest": "Sm", "share": 0.4, "nitrogen": 0}, "what": "one periodic stack of amorphous B₀.₆Sm₀.₄O₁.₅ and monolayer WSe₂, with two interfaces", "formula": "Sm22W12B32H8O85Se24", "method": "A stack is periodic, with one perfect trigonal prismatic sheet of 12 formula units between the two faces of a film of the insulator. The film was melted and quenched alone by the learned potential PET-MAD, with every mass set to 25 u, and four hydrogens on each face, which extra anions balance (two H₂O in an oxide). Restraints kept it within 21 Å, the anions apart, and each hydrogen on an anion near its face. That potential, with D3's dispersion, laid the sheet on the film and set the stack's height. Then r²SCAN+rVV10 relaxed its atoms for up to about eight steps at Γ, and r²SCAN at one other k-point lined up the sheet and the film's middle by the potentials at their atoms. The insulator's edges are medians over 6 cells of the glass alone, which PET-MAD quenched and r²SCAN relaxed. They are from PBE0 with 1/ε∞ of exact exchange, in one snapshot of PET-MAD's zero-point and 300 K vibrations. The sheet is cut from the 2H crystal, as r²SCAN+rVV10 relaxes that. Its edges are the free sheet's in HSE06, each moved as spin–orbit coupling moves r²SCAN's. The code is our DFT code, but for the crystal, the spin–orbit shifts and the glass's ε∞, which are VASP's.", "check_against_measurements": {"summary": "This method failed its check, against 20 barriers for holes by photoemission on MoS₂ and WS₂ of one or more layers. A change of insulator was 1.31 eV off (root mean square), where 0.5 was allowed and predicting no change gives 1.28. The values were 1.0 eV off, and the worst, one each of TiO₂ and ZnO, 2.5 eV. Three changes of channel on silica were 0.95 eV off, against 0.57. Six conduction edges by internal photoemission were from 0.4 eV too low to 1.4 eV too high. These figures are from before hydrogen was tethered to the anions in the melt. The channel's gap, which the barrier for electrons subtracts, is unchecked, as are the density, the permittivity and the bonds.", "properties": {}}, "known_limit": "Where our DFT code holds a lanthanide's 4f shell in the core, it uses pslibrary's PAW files with an added f projector. That projector was set by agreement with VASP, so a repeat in VASP isn't wholly independent.", "caveats": ["The barriers rest on the dipoles of the film's faces, which the potential and the assumed amount of hydrogen set, and the standard errors leave that out. The potential feels no long-range field, and nothing keeps a film unpolarised. So a stack's barriers are for the film's middle, between faces whose own can differ by 2 eV. An insulator that is grown on a sheet may meet it quite differently, and its screening of the sheet's gap isn't included.", "A stack has a gap if r²SCAN gives it over 0.3 eV at its one k-point. The others are averaged in, and the mean is unsound if they are the majority.", "The learned potential treated Sm as Y. DFT has Sm with its 4f shell in the core, so the edges leave out any 4f levels.", "By our own rule, a cell is partly crystallised if its cations' strongest Bragg peak is over half a perfect crystal's. Glassy ones have 0.15 to 0.4 of it, and some lie between.", "The hybrid's gaps of these glasses can miss those of real films by about 2 eV either way. Silica's is 9.9 eV against a measured 8.9 (Afanas'ev and Stesmans, 2000).", "The quick quench leaves defects in some films, such as molecules of water, or silicon with under four anions."], "this_stack": {"electron_barrier_ev": 2.447, "hole_barrier_ev": 3.033, "r2scan_gap_at_one_k_point_ev": 2.233}, "mean_of_all_stacks": {"electron_barrier_ev": 2.225, "hole_barrier_ev": 3.255, "percent_with_a_gap": 100.0}, "partly_crystallised": false, "strongest_bragg_peak_of_the_cations": 0.144, "closest_pair_across_without_hydrogen": {"atoms": "Se–O", "angstrom": 2.94}, "hydrogens_on_no_anion": 0, "oxygens_with_two_or_more_hydrogens": 1, "quench_ps": 14.7, "structure_from_learned_potential": {"lattice_angstrom": [[11.424, 0.0, 0.0], [-5.712, 9.894, 0.0], [0.0, 0.0, 25.46]], "sites_fractional": [["W", 0.1762, 0.6796, 0.0698], ["Se", 0.8443, 0.3456, 0.0035], ["Se", 0.8421, 0.3452, 0.1339], ["W", 0.3418, 0.0118, 0.0686], ["Se", 0.01, 0.6789, 0.0039], ["Se", 0.0086, 0.6789, 0.1346], ["W", 0.1762, 0.1787, 0.0693], ["Se", 0.8422, 0.8449, 0.0035], ["Se", 0.8418, 0.8449, 0.1346], ["W", 0.3438, 0.5122, 0.0699], ["Se", 0.0098, 0.1796, 0.0046], ["Se", 0.009, 0.1783, 0.1347], ["W", 0.5096, 0.8444, 0.069], ["Se", 0.1773, 0.5134, 0.0054], ["Se", 0.1767, 0.5128, 0.1351], ["W", 0.509, 0.3454, 0.0689], ["Se", 0.175, 0.0118, 0.0034], ["Se", 0.1757, 0.0115, 0.1341], ["W", 0.6758, 0.6782, 0.0691], ["Se", 0.3423, 0.3457, 0.0039], ["Se", 0.3429, 0.3447, 0.1347], ["W", 0.8424, 0.0112, 0.0691], ["Se", 0.5092, 0.6775, 0.0039], ["Se", 0.5102, 0.6792, 0.1347], ["W", 0.6762, 0.1785, 0.0686], ["Se", 0.3426, 0.8446, 0.0038], ["Se", 0.3438, 0.8466, 0.1343], ["W", 0.8428, 0.5123, 0.0689], ["Se", 0.5096, 0.1785, 0.0033], ["Se", 0.5087, 0.178, 0.1333], ["W", 0.0086, 0.8451, 0.0689], ["Se", 0.676, 0.5117, 0.0036], ["Se", 0.6755, 0.5112, 0.1344], ["W", 0.01, 0.346, 0.0697], ["Se", 0.6761, 0.0112, 0.0037], ["Se", 0.6756, 0.0119, 0.1338], ["O", 0.4817, 0.1918, 0.8237], ["O", 0.5428, 0.365, 0.3719], ["O", 0.7321, 0.1299, 0.4353], ["O", 0.3097, 0.1822, 0.7513], ["O", 0.7337, 0.3457, 0.4602], ["O", 0.5001, 0.0759, 0.522], ["O", 0.2094, 0.4588, 0.5611], ["O", 0.7912, 0.0186, 0.6557], ["Sm", 0.4508, 0.0258, 0.6013], ["O", 0.613, 0.9477, 0.7543], ["O", 0.3195, 0.0214, 0.25], ["B", 0.1333, 0.4494, 0.7726], ["O", 0.0558, 0.3917, 0.281], ["O", 0.1154, 0.251, 0.4797], ["B", 0.4718, 0.7268, 0.2583], ["O", 0.6347, 0.7638, 0.8548], ["Sm", 0.9259, 0.3614, 0.4064], ["O", 0.5448, 0.9161, 0.6479], ["B", 0.5053, 0.5277, 0.4632], ["B", 0.2666, 0.6532, 0.7154], ["O", 0.1435, 0.103, 0.5581], ["B", 0.886, 0.7676, 0.5896], ["B", 0.2541, 0.8234, 0.7756], ["B", 0.7519, 0.3057, 0.7973], ["O", 0.4553, 0.1829, 0.6525], ["O", 0.0549, 0.2842, 0.3647], ["B", 0.5202, 0.3148, 0.6355], ["O", 0.1867, 0.8052, 0.2926], ["O", 0.3793, 0.7573, 0.3682], ["O", 0.498, 0.4579, 0.7294], ["O", 0.9222, 0.6981, 0.3415], ["O", 0.6661, 0.1591, 0.2244], ["B", 0.7107, 0.0759, 0.7715], ["B", 0.7867, 0.6946, 0.7425], ["B", 0.1131, 0.8298, 0.5645], ["Sm", 0.5783, 0.7413, 0.3556], ["B", 0.1899, 0.6185, 0.4634], ["O", 0.3898, 0.4175, 0.4817], ["B", 0.0024, 0.2414, 0.5009], ["O", 0.4166, 0.9578, 0.416], ["O", 0.7897, 0.2956, 0.8454], ["B", 0.212, 0.9301, 0.2858], ["O", 0.4856, 0.5563, 0.8093], ["B", 0.7618, 0.0366, 0.412], ["B", 0.9096, 0.5753, 0.3524], ["O", 0.6879, 0.1841, 0.7637], ["O", 0.7655, 0.3875, 0.5494], ["O", 0.6813, 0.1168, 0.6054], ["O", 0.1714, 0.8534, 0.8004], ["Sm", 0.2588, 0.3288, 0.7184], ["O", 0.013, 0.5536, 0.3563], ["O", 0.8386, 0.5765, 0.4907], ["O", 0.1583, 0.2587, 0.6496], ["O", 0.004, 0.7562, 0.6002], ["O", 0.942, 0.0872, 0.8835], ["Sm", 0.6133, 0.5808, 0.6518], ["O", 0.1997, 0.7158, 0.7416], ["O", 0.9947, 0.5327, 0.6828], ["B", 0.7747, 0.4398, 0.4994], ["B", 0.6626, 0.4723, 0.3624], ["O", 0.4615, 0.3798, 0.612], ["Sm", 0.6583, 0.0713, 0.2997], ["Sm", 0.9778, 0.9742, 0.4947], ["B", 0.9805, 0.2712, 0.3169], ["O", 0.0394, 0.9635, 0.8525], ["O", 0.5083, 0.6251, 0.2704], ["B", 0.4056, 0.4963, 0.2896], ["B", 0.7626, 0.6417, 0.4807], ["B", 0.0992, 0.5606, 0.6491], ["B", 0.5123, 0.6547, 0.849], ["O", 0.0455, 0.4815, 0.7952], ["O", 0.8711, 0.7494, 0.7835], ["O", 0.6754, 0.958, 0.3736], ["O", 0.2633, 0.7541, 0.4484], ["O", 0.649, 0.3946, 0.6569], ["B", 0.5463, 0.567, 0.7631], ["O", 0.4881, 0.5989, 0.4239], ["B", 0.144, 0.5244, 0.5554], ["O", 0.149, 0.6054, 0.5149], ["O", 0.423, 0.7643, 0.7165], ["Sm", 0.0136, 0.0434, 0.357], ["O", 0.9517, 0.3245, 0.4906], ["Sm", 0.8262, 0.9011, 0.8261], ["O", 0.2321, 0.6279, 0.6618], ["O", 0.9614, 0.1429, 0.288], ["B", 0.498, 0.7865, 0.6661], ["B", 0.8134, 0.7168, 0.3436], ["Sm", 0.989, 0.0912, 0.6128], ["O", 0.8916, 0.884, 0.5805], ["O", 0.8203, 0.8359, 0.3402], ["O", 0.8768, 0.0331, 0.425], ["O", 0.1878, 0.1827, 0.88], ["O", 0.8158, 0.6397, 0.7011], ["O", 0.8209, 0.0855, 0.794], ["Sm", 0.7396, 0.1866, 0.5212], ["O", 0.9182, 0.1343, 0.5364], ["O", 0.331, 0.5085, 0.3296], ["O", 0.3947, 0.9007, 0.781], ["O", 0.7809, 0.464, 0.3626], ["O", 0.1655, 0.0073, 0.3098], ["O", 0.5086, 0.6894, 0.6453], ["Sm", 0.5338, 0.2723, 0.7396], ["Sm", 0.9635, 0.607, 0.7597], ["O", 0.1282, 0.0114, 0.4295], ["O", 0.7686, 0.6461, 0.5936], ["O", 0.5675, 0.8516, 0.2755], ["O", 0.8174, 0.7721, 0.4716], ["Sm", 0.2577, 0.0705, 0.8217], ["Sm", 0.212, 0.6313, 0.3106], ["Sm", 0.9667, 0.2763, 0.8455], ["O", 0.6829, 0.6017, 0.3508], ["O", 0.1591, 0.5181, 0.4294], ["B", 0.2481, 0.1274, 0.419], ["O", 0.0584, 0.5237, 0.5976], ["O", 0.2476, 0.5337, 0.7424], ["Sm", 0.5564, 0.1833, 0.4137], ["O", 0.8481, 0.2478, 0.3302], ["O", 0.1623, 0.3833, 0.8896], ["O", 0.6577, 0.6873, 0.7442], ["O", 0.1127, 0.3207, 0.7785], ["B", 0.6879, 0.0231, 0.6363], ["O", 0.3459, 0.6869, 0.2422], ["O", 0.3977, 0.3814, 0.2729], ["O", 0.0815, 0.849, 0.5158], ["O", 0.5289, 0.1413, 0.3313], ["O", 0.6251, 0.5485, 0.4835], ["B", 0.4787, 0.875, 0.7524], ["O", 0.7537, 0.414, 0.7736], ["O", 0.2503, 0.209, 0.3787], ["Sm", 0.2642, 0.4052, 0.4098], ["O", 0.4047, 0.6315, 0.8792], ["O", 0.2457, 0.8787, 0.578], ["Sm", 0.8558, 0.5183, 0.6158], ["Sm", 0.2896, 0.954, 0.4851], ["Sm", 0.276, 0.3149, 0.5532], ["O", 0.3611, 0.1538, 0.4462], ["B", 0.0543, 0.0773, 0.8761], ["B", 0.3598, 0.8244, 0.4071], ["Sm", 0.3832, 0.2072, 0.3099], ["H", 0.6792, 0.2484, 0.2214], ["H", 0.0049, 0.1643, 0.2542], ["H", 0.3721, 0.9827, 0.2371], ["H", 0.9877, 0.3893, 0.2579], ["H", 0.5505, 0.1983, 0.8475], ["H", 0.3233, 0.5432, 0.8749], ["H", 0.1912, 0.2771, 0.8874], ["H", 0.1696, 0.4147, 0.9254]]}, "structure_after_r2scan": {"lattice_angstrom": [[11.424, 0.0, 0.0], [-5.712, 9.894, 0.0], [0.0, 0.0, 25.46]], "sites_fractional": [["W", 0.1907, 0.7217, 0.062], ["Se", 0.859, 0.3879, 0.9961], ["Se", 0.8573, 0.3888, 0.1269], ["W", 0.3587, 0.0552, 0.0624], ["Se", 0.0251, 0.7227, 0.9959], ["Se", 0.0244, 0.7216, 0.1277], ["W", 0.192, 0.2225, 0.0629], ["Se", 0.8566, 0.8867, 0.9962], ["Se", 0.8574, 0.8879, 0.1279], ["W", 0.3577, 0.5546, 0.0627], ["Se", 0.0249, 0.2224, 0.998], ["Se", 0.0233, 0.2212, 0.1282], ["W", 0.5248, 0.8879, 0.0614], ["Se", 0.192, 0.556, 0.9969], ["Se", 0.1908, 0.5551, 0.1282], ["W", 0.5251, 0.3876, 0.0625], ["Se", 0.1917, 0.0555, 0.9973], ["Se", 0.1913, 0.0548, 0.1279], ["W", 0.6914, 0.721, 0.0621], ["Se", 0.3593, 0.3882, 0.9975], ["Se", 0.3591, 0.3888, 0.1285], ["W", 0.8569, 0.0535, 0.062], ["Se", 0.5245, 0.7203, 0.9964], ["Se", 0.5252, 0.7222, 0.1273], ["W", 0.6911, 0.2206, 0.0618], ["Se", 0.3577, 0.8888, 0.9962], ["Se", 0.3583, 0.8873, 0.1274], ["W", 0.8589, 0.5557, 0.0615], ["Se", 0.5245, 0.2212, 0.9964], ["Se", 0.5256, 0.2209, 0.1283], ["W", 0.0239, 0.8879, 0.0621], ["Se", 0.691, 0.5543, 0.9964], ["Se", 0.6923, 0.5549, 0.1279], ["W", 0.0251, 0.3893, 0.0625], ["Se", 0.6918, 0.0545, 0.9957], ["Se", 0.69, 0.0535, 0.1273], ["O", 0.4932, 0.1779, 0.8333], ["O", 0.5306, 0.3666, 0.3671], ["O", 0.7256, 0.1242, 0.4315], ["O", 0.3024, 0.1392, 0.7619], ["O", 0.7333, 0.341, 0.4623], ["O", 0.4936, 0.0568, 0.5258], ["O", 0.1778, 0.3996, 0.567], ["O", 0.801, 0.0074, 0.6693], ["Sm", 0.4467, 0.992, 0.6063], ["O", 0.5947, 0.9185, 0.7755], ["O", 0.3141, 0.0007, 0.2439], ["B", 0.1132, 0.4278, 0.7818], ["O", 0.0478, 0.388, 0.2744], ["O", 0.115, 0.24, 0.4735], ["B", 0.4682, 0.7304, 0.2461], ["O", 0.6214, 0.7187, 0.869], ["Sm", 0.9287, 0.3586, 0.407], ["O", 0.5563, 0.9141, 0.6693], ["B", 0.5137, 0.5361, 0.4586], ["B", 0.2538, 0.626, 0.722], ["O", 0.1423, 0.083, 0.5556], ["B", 0.8736, 0.7688, 0.594], ["B", 0.2322, 0.7924, 0.7814], ["B", 0.744, 0.2842, 0.8044], ["O", 0.4621, 0.163, 0.6538], ["O", 0.0635, 0.2866, 0.3566], ["B", 0.5267, 0.2953, 0.6364], ["O", 0.1534, 0.7882, 0.2822], ["O", 0.3678, 0.7583, 0.3647], ["O", 0.484, 0.4289, 0.7394], ["O", 0.915, 0.6994, 0.3459], ["O", 0.729, 0.2225, 0.2203], ["B", 0.6984, 0.0493, 0.787], ["B", 0.7668, 0.6792, 0.7495], ["B", 0.1002, 0.82, 0.5688], ["Sm", 0.57, 0.7412, 0.3454], ["B", 0.2119, 0.6125, 0.4664], ["O", 0.3935, 0.4386, 0.4793], ["B", 0.0095, 0.2382, 0.4987], ["O", 0.3926, 0.9558, 0.4107], ["O", 0.7709, 0.2773, 0.8546], ["B", 0.1957, 0.9181, 0.2764], ["O", 0.4608, 0.5289, 0.8174], ["B", 0.7549, 0.0338, 0.4056], ["B", 0.9008, 0.5752, 0.3553], ["O", 0.6877, 0.1609, 0.7716], ["O", 0.7478, 0.3554, 0.5536], ["O", 0.6844, 0.0677, 0.6044], ["O", 0.1419, 0.81, 0.8069], ["Sm", 0.2414, 0.2896, 0.7366], ["O", 0.006, 0.556, 0.3594], ["O", 0.8293, 0.5597, 0.5058], ["O", 0.1646, 0.2333, 0.6621], ["O", 0.993, 0.7608, 0.6062], ["O", 0.9569, 0.0771, 0.8948], ["Sm", 0.5934, 0.5576, 0.6573], ["O", 0.1886, 0.6938, 0.7442], ["O", 0.9906, 0.5257, 0.6821], ["B", 0.7653, 0.4197, 0.5055], ["B", 0.6526, 0.4717, 0.3573], ["O", 0.4694, 0.3555, 0.6083], ["Sm", 0.6654, 0.0796, 0.2871], ["Sm", 0.9692, 0.9606, 0.4924], ["B", 0.978, 0.2709, 0.3117], ["O", 0.0417, 0.939, 0.8686], ["O", 0.5027, 0.6261, 0.2541], ["B", 0.4082, 0.5023, 0.2783], ["B", 0.7623, 0.624, 0.4811], ["B", 0.0974, 0.547, 0.6508], ["B", 0.4933, 0.6292, 0.8574], ["O", 0.034, 0.4689, 0.8053], ["O", 0.8546, 0.7361, 0.7895], ["O", 0.6721, 0.9633, 0.365], ["O", 0.2825, 0.7506, 0.4532], ["O", 0.6501, 0.3787, 0.6606], ["B", 0.5271, 0.5396, 0.7724], ["O", 0.5042, 0.61, 0.419], ["B", 0.1475, 0.4957, 0.5589], ["O", 0.19, 0.5915, 0.5197], ["O", 0.4148, 0.7427, 0.7282], ["Sm", 0.0094, 0.0397, 0.3518], ["O", 0.9586, 0.3229, 0.4926], ["Sm", 0.8203, 0.8756, 0.8463], ["O", 0.228, 0.6037, 0.6676], ["O", 0.9495, 0.1399, 0.2816], ["B", 0.4987, 0.7785, 0.6802], ["B", 0.805, 0.7141, 0.3386], ["Sm", 0.993, 0.0984, 0.6135], ["O", 0.8785, 0.8821, 0.5795], ["O", 0.8123, 0.8326, 0.3314], ["O", 0.8654, 0.0239, 0.4206], ["O", 0.1987, 0.17, 0.8797], ["O", 0.7964, 0.6272, 0.7072], ["O", 0.8047, 0.0588, 0.8129], ["Sm", 0.7348, 0.1621, 0.5206], ["O", 0.9241, 0.1273, 0.5326], ["O", 0.3472, 0.5247, 0.3216], ["O", 0.3717, 0.8762, 0.7899], ["O", 0.7703, 0.4629, 0.363], ["O", 0.1551, 0.0017, 0.299], ["O", 0.5019, 0.6862, 0.6522], ["Sm", 0.5288, 0.2433, 0.7438], ["Sm", 0.9513, 0.5944, 0.7642], ["O", 0.1303, 0.0012, 0.4281], ["O", 0.7571, 0.6475, 0.5996], ["O", 0.5666, 0.8551, 0.2627], ["O", 0.8213, 0.7502, 0.4657], ["Sm", 0.2651, 0.0364, 0.8371], ["Sm", 0.2002, 0.628, 0.3047], ["Sm", 0.9518, 0.2581, 0.8631], ["O", 0.6746, 0.5976, 0.3401], ["O", 0.1661, 0.5171, 0.4288], ["B", 0.2468, 0.1224, 0.4199], ["O", 0.0644, 0.5133, 0.598], ["O", 0.2293, 0.5082, 0.7511], ["Sm", 0.5514, 0.1862, 0.4096], ["O", 0.8498, 0.2485, 0.3296], ["O", 0.1797, 0.3783, 0.8924], ["O", 0.6337, 0.6613, 0.7533], ["O", 0.0847, 0.2969, 0.7894], ["B", 0.6947, 0.001, 0.6468], ["O", 0.3406, 0.6959, 0.2348], ["O", 0.3924, 0.3823, 0.2646], ["O", 0.066, 0.8239, 0.5187], ["O", 0.533, 0.1471, 0.3242], ["O", 0.6256, 0.5327, 0.4771], ["B", 0.4625, 0.8502, 0.7656], ["O", 0.7482, 0.3903, 0.7781], ["O", 0.252, 0.1956, 0.3758], ["Sm", 0.2758, 0.4062, 0.4016], ["O", 0.3863, 0.6316, 0.8805], ["O", 0.2312, 0.8637, 0.5828], ["Sm", 0.8533, 0.5155, 0.6128], ["Sm", 0.2796, 0.946, 0.4881], ["Sm", 0.2917, 0.2938, 0.5445], ["O", 0.3549, 0.163, 0.4533], ["B", 0.0691, 0.0661, 0.8842], ["B", 0.3521, 0.8227, 0.4058], ["Sm", 0.376, 0.1994, 0.3001], ["H", 0.739, 0.3097, 0.2271], ["H", 0.9958, 0.1613, 0.2483], ["H", 0.352, 0.947, 0.2311], ["H", 0.9821, 0.3746, 0.2476], ["H", 0.5645, 0.1984, 0.8584], ["H", 0.2998, 0.5681, 0.8645], ["H", 0.2076, 0.3044, 0.8895], ["H", 0.2232, 0.4383, 0.9221]]}, "definitions": "The barrier for holes is the channel's valence edge less the insulator's, and that for electrons is the insulator's conduction edge less the channel's. By our own rule, the glass's valence edge passes over one filled level for every 20 anions, which in oxides usually puts it 0.2 to 0.7 eV under the highest, and with nitrogen can put it further. Its conduction edge passes over up to as many empty levels that are spread over fewer than ten atoms.", "run_times": ["r²SCAN and HSE06 on the channel in our DFT code, 2 runs (3 to 12 atoms): 24 to 45 s each on 16 vCPUs (AMD EPYC, Intel Xeon).", "melt, quench and vibrations of the glass with PET-MAD, 6 runs (115 atoms): 2,542 to 2,805 s each on 4 vCPUs (AMD EPYC).", "r²SCAN relaxation of the glass in our DFT code, 6 runs (115 atoms): 253 to 701 s each on 16 vCPUs (AMD EPYC, Intel Xeon).", "levels of the glass in our DFT code, once with HSE06 and twice with dielectric-dependent PBE0, 6 runs (115 atoms): 222 to 507 s each on 16 vCPUs (AMD EPYC, Intel Xeon).", "melt and quench of the film with PET-MAD, 16 runs (147 atoms): 1,626 to 2,981 s each on 4 vCPUs (AMD EPYC).", "relaxation of the sheet on the film with PET-MAD and D3, 16 runs (183 atoms): 457 to 768 s each on 4 vCPUs (AMD EPYC).", "r²SCAN+rVV10 relaxation of the stack in our DFT code, 16 runs (183 atoms): 88 to 187 s each on 16 vCPUs (AMD EPYC, Intel Xeon)."]}